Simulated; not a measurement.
{"fragment": "CCHCHCHCC", "formula": "C6H3", "face": "Al₃Ti(110)", "about": "Part of a network of reactions for the thermal atomic layer deposition of Al3Ti on itself. The slab was cut from the crystal at rev-vdW-DF2's lattice (a = 3.833, c = 8.610 Å), and is 8.1 Å thick, with its lowest 57% of atoms held and Al outermost. In rev-vdW-DF2 it had the lowest surface energy of 23 endings of 9 low-index faces that aren't polar, each in its smallest cell, at chemical potentials midway between those of the film's equilibria with its two neighbouring solids. In rev-vdW-DF2's tests of this slab with Cl, CO and an adatom, a finer k-mesh than the energies' moved an energy of adsorption by up to 0.03 eV (1.9%), a wider cell (where the site was the same) by 0.007 eV (0.5%), and more held layers by 0.07 eV (4.5%), where the percentages are of those energies' mean size.", "method": "Plane-wave PAW DFT. rev-vdW-DF2 made the structures and vibrations, from starts that learned potentials proposed, and r²SCAN+rVV10, optB88-vdW and RPBE are single points on those structures. optB88-vdW is close kin to rev-vdW-DF2, so their agreement shows little, and RPBE has no dispersion, so it binds large fragments too weakly. A star marks what is adsorbed. Each fragment is alone in its cell on a clean face, where a film that grows is crowded and rough. Energies are electronic, with no zero-point energy unless they say so. The slab is Al66Ti18, with its lowest 48 atoms held, in a cell of 1.40 nm² by 25 Å, with a dipole correction. Its k-mesh is 2×2 shifted for structures and 3×3 shifted for energies, which are extrapolated from a Gaussian smearing of 0.2 eV. Each energy had a search for lower electronic states. rev-vdW-DF2's also tested for a magnet, and the other methods have spin only where it found one. Free molecules and solids were relaxed in rev-vdW-DF2 too, in cells and meshes of their own, and each method has one cutoff for them and the slab. Atoms count as bonded within 1.22 times the sum of their covalent radii plus 0.1 Å, and hollows of different stacking aren't told apart. Wavenumbers are with the slab held still, so by the reduced mass the stretch of a bond to one of its atoms is too low, by up to about half where that atom is much the lighter.", "search": "The learned potential PET-MAD relaxed 112 starts, which were made by docking it at random sites. It then tried 96 changes to the lowest. Another learned potential relaxed 144 more starts. DFT relaxed 5 of the proposed structures.", "known_errors": ["Against 9 binding energies of H, O and small molecules on Ru, Rh and Ir, derived from measurements, the mean absolute error was 0.33 eV (29% of the mean size) in rev-vdW-DF2, 0.49 (43%) in r²SCAN+rVV10, 0.33 (29%) in optB88-vdW and 0.29 (25%) in RPBE. In rev-vdW-DF2, all of them were too strong. RPBE's error is mostly that of NH₃ and two alkanes, which it binds too weakly or not at all. In rev-vdW-DF2, 7 differences between them of over 0.2 eV (0.61 on average) were 25% off, and 100% had the right sign. So rev-vdW-DF2 missed our pass mark (0.2 eV and 25%, with differences under 50% off and 85% right in sign). Trends between faces are barely tested. No measured case had a halogen, a precursor or a large ligand, or was on Mo or a compound.", "A random 75 early fragments were searched again, about three times as hard and from another seed. In rev-vdW-DF2 that found a state over 0.1 eV lower (3% of a mean formation energy) in 6 of them, by at most 0.8 eV. The larger ones among them had had about 50 to 65 starts on PET-MAD, where later ones have 112."], "first_starts_that_became_something_else_on_PET-MAD": {"cyclo[CCCCHCHCH]*": 2, "cyclo[C(C)CCHCHCH]*": 2, "cyclo[CCH(CHCC)CH]*": 2, "cyclo[CCCH(C)CHCH]*": 1, "others": 3}, "formation_energy_eV": {"reaction": "6 CH4(g) → CCHCHCHCC* + 10.5 H2(g)", "rev-vdW-DF2": 8.13, "r²SCAN+rVV10": 9.24, "optB88-vdW": 8.0, "RPBE": 10.07, "range": "2.07 eV, 23% of their mean size (1.24 eV without RPBE)", "signs": "agree"}, "in_rev-vdW-DF2": {"bonded": "C to 2 Al and 1 Ti (×2); C to 1 Al; C to 3 Al and 1 Ti", "bonds_to_the_slab_Å": {"C1–Al(s)": [1.99, 2.04], "C1–Ti(s)": [2.14], "C2–Al(s)": [2.19, 2.48], "C2–Ti(s)": [2.4], "C3–Al(s)": [2.08], "C9–Al(s)": [2.01, 2.18, 2.18], "C9–Ti(s)": [2.15]}, "own_bonds_Å": {"C1–C2": 1.4, "C2–C3": 1.49, "C3–H4": 1.1, "C3–C5": 1.47, "C5–H6": 1.1, "C5–C7": 1.38, "C7–H8": 1.1, "C7–C9": 1.47}, "bader_charge_e": -4.7, "bader_charges_e": {"C1": -1.57, "C2": -0.71, "C3": -0.47, "H4": 0.02, "C5": -0.04, "H6": 0.02, "C7": -0.1, "H8": 0.01, "C9": -1.86}, "work_function_eV": {"clean": 4.3, "with_it": 4.16}, "d_band_centre_of_the_bonded_atoms_when_clean_eV": 1.23, "largest_move_of_a_slab_atom_Å": 0.32, "poses_and_their_eV_above_it_on_the_structures_mesh": [["C to 2 Al and 1 Ti (×2); C to 1 Al and 1 Ti; C to 1 Al", -0.02], ["C to 2 Al and 1 Ti (×2); C to 1 Al; C to 3 Al and 1 Ti", 0.0], ["C to 3 Al and 1 Ti; C to 3 Al; C to 2 Al and 1 Ti", 0.03], ["C to 3 Al and 1 Ti; C to 1 Al; C to 2 Al and 1 Ti", 0.15], ["C to 2 Al and 1 Ti (×2); C to 1 Al", 0.28]], "structure_Å": "C1 0.00 0.00 0.63; C2 0.04 1.35 1.00; C3 -1.01 2.05 1.79; H4 -0.58 2.80 2.47; C5 -2.21 1.42 2.34; H6 -2.31 1.44 3.43; C7 -3.33 0.94 1.68; H8 -4.13 0.60 2.35; C9 -3.68 0.90 0.26; Ti(s) 0.15 0.82 -1.34; Al(s) -1.35 -1.37 0.15; Al(s) 1.48 -1.27 0.05; Al(s) 1.42 2.80 0.11; Al(s) -1.41 3.13 0.06; Ti(s) -5.25 0.87 -1.22; Al(s) -2.52 0.90 -1.38; Al(s) -4.10 3.03 0.02; Al(s) -4.04 -1.24 0.03"}, "run_times": ["a search for a fragment's poses with the learned potential PET-MAD (93 atoms): 896 s on 16 vCPUs (AMD EPYC).", "relaxations with a learned potential, and not DFT (93 atoms): 26 s on one shared H100.", "rev-vdW-DF2 relaxation of a slab, 6 runs (84 to 93 atoms): 22 to 224 s each on 16 vCPUs (AMD EPYC, Intel Xeon).", "rev-vdW-DF2 single point on a slab, with a search for lower electronic states, 4 runs (84 to 93 atoms): 16 to 228 s each on 16 vCPUs (AMD EPYC).", "r²SCAN+rVV10 single point on a slab, with a search for lower electronic states, 2 runs (84 to 93 atoms): 87 to 89 s each on 16 vCPUs (AMD EPYC).", "optB88-vdW single point on a slab, with a search for lower electronic states, 2 runs (84 to 93 atoms): 23 to 257 s each on 16 vCPUs (AMD EPYC, Intel Xeon).", "RPBE single point on a slab, with a search for lower electronic states, 2 runs (84 to 93 atoms): 21 to 29 s each on 16 vCPUs (AMD EPYC).", "rev-vdW-DF2 force constants of an adsorbate by finite differences in the DFT code, 2 runs (93 atoms): 396 to 405 s each on 16 vCPUs (AMD EPYC, Intel Xeon)."]}